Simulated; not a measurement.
{"formula": "Sr3WN4", "space_group": "Pmn2_1", "property": "point defect", "of": {"defect": "Ce on Sr's site", "site": ["Sr", "4b", 0.2433, 0.3255, 0.4989]}, "method": {"name": "r²SCAN supercell at one k-point, searched from several starting structures in PBEsol, corrected for its size, and set against HSE06's band edges", "program": "VASP 6.6.1, with our DFT code for the band edges and the permittivity, and pydefect 0.10.1 for the correction", "known_error": "Levels of a 4f shell weren't checked against measurement, but in r²SCAN Eu's lay 1.1 and 2.9 eV nearer the valence band, in two crystals, than an empirical model of spectra puts them; formation energies were 0.5 eV off for Schottky and Frenkel pairs, nearly all in halides, and a like calculation of neutral oxygen vacancies was 0.8 eV off."}, "notes": ["Charges from +2 to 0 were calculated, in a supercell of 64 atoms whose images lie 11.4 Å apart. There, at one mean-value k-point, away from Γ, VASP relaxed twelve defect structures with PBEsol, and then, with r²SCAN, the best at each charge that the defect held. A relaxation stops, often at its first step in the second functional, once it is predicted to gain under 4 meV more in the first or 8 meV in the second, and that gain is counted. One that runs out of steps may have up to 50 meV left. The size correction (after Kumagai and Oba) uses a static permittivity of 8.9 to 11.7 by axis. Of two sites it is on the one that is lowest at a charge of +2, by 0.19 eV in PBEsol. Its other charges were started only there, and on another site its levels may differ.", "Where Ce has a partly filled d or f shell, its levels are less sure, since r²SCAN misplaces such a shell. Spin–orbit coupling is left out, though it is strong in the f shell of Ce. No run was made at a negative charge, since the search stops where PBEsol shows no level of the defect's own for more electrons, so such a state isn't ruled out.", "Each charge's spin was chosen at a k-point that splits degenerate levels, and in PBEsol unless another came close there, so a higher one may be the true one. Only the nearest neighbours are listed, so longer bonds may be left out. HSE06 often makes so wide a gap too narrow, by a few tenths of an eV or, in the widest, by over 2 eV, so levels may lie further from one edge or both than is given, and one just inside the true gap may be missed. The edges' error also passes into the formation energies of charged states, and of those with a shallow or localised carrier.", "The remaining notes are on the crystal's structure and ground state.", "The gap in r²SCAN is typically 20 to 30% too narrow, by our tests."], "caution": "The crystal's structure or ground state is in some doubt; see the notes after the results.", "values": {"host_band_gap_eV": 3.13, "stable_charges": [2, 1, 0], "further_charges_may_be_stable": true, "transition_levels": [{"charges": "+2/+1", "above_valence_band_eV": 1.19, "below_conduction_band_eV": 1.94}, {"charges": "+1/0", "above_valence_band_eV": 2.59, "below_conduction_band_eV": 0.54}], "formation_energy_with_fermi_level_at_valence_band_top_eV": {"+2": -2.27, "+1": -1.07, "0": 1.52}, "formation_energy_with_fermi_level_in_mid_gap_eV": 0.49, "growth_for_these_energies": {"favours_the_defect": "most", "chemical_potentials_from_elements_at_0_K_eV": {"Ce": -1.89, "Sr": -0.13}, "in_equilibrium_with": ["solid Sr₅W₂N₇ (structure by analogy)", "solid SrCeN₂ from the Materials Project"]}, "unpaired_electrons": {"+2": 0, "+1": 1, "0": 2}, "capture_of_a_carrier": {"charge_before": 2, "captures": "electron", "zero_phonon_line_eV": 1.94, "relaxation_energy_eV": 0.52, "mean_phonon_energy_meV": 68, "huang_rhys_factor": 7.7, "classical_barrier_to_nonradiative_capture_eV": 0.96, "emission_peak_if_radiative_eV": 1.41, "emission_width_at_300_K_eV": 0.48}}, "structure": {"cell": {"a": 7.922, "b": 6.885, "c": 5.69}, "sites": [["Sr", "2a", 0, 0.1437, 0], ["Sr", "4b", 0.2433, 0.3255, 0.4989], ["W", "2a", 0, 0.821, 0.4662], ["N", "2a", 0, 0.0878, 0.5459], ["N", "2a", 0, 0.8161, 0.142], ["N", "4b", 0.2023, 0.692, 0.5525]], "relaxed_in": "r²SCAN", "starting_structure": "a calculated one from the Open Quantum Materials Database"}, "ground_state": {"method": "r²SCAN", "program": "our DFT code", "energy_above_hull_meV_per_atom": 49, "magnetic_order": "none"}, "notes_on_the_results": {"notes": ["Aligned by the mean electrostatic potential, HSE06's valence-band top lies 0.49 eV below r²SCAN's, and its conduction-band bottom 0.16 eV above r²SCAN's, whose gap is 2.48 eV with the supercell's settings. These values leave out spin–orbit coupling, which hardly changes the ground state's gap. Unless it is said below, a deep level stays put while those edges move, so its depth changes by that edge's shift.", "At a charge of +2, it has 4 N at 2.22 to 2.32 Å, where Sr had 4 N at 2.40 to 2.58 Å. At a charge of +1, with one unpaired electron and 92% of the atoms' spin on one Ce, it has 4 N at 2.29 to 2.41 Å, where Sr had 4 N at 2.40 to 2.58 Å. At a charge of 0, with two unpaired electrons and 79% of the atoms' spin on one Ce, it has 4 N at 2.34 to 2.43 Å, where Sr had 4 N at 2.40 to 2.58 Å.", "At a charge of +2 the defect can capture an electron from the conduction-band bottom, which frees 1.94 eV. The atoms then move, by 1.6 amu^½ Å in mass-weighted distance, and give 0.52 eV to phonons, so the emission peaks at 1.41 eV. Of that relaxation, 0.20 eV is the correction for the cell's size, mostly for the ions' polarisation beyond it. The motion and its forces are only those within the cell. By the forces that set off that motion, the phonons' mean energy is 68 meV, and so the Huang–Rhys factor is 7.7. That makes the band 0.44 eV wide at half its height in the cold, and 0.48 eV at 300 K. The two states' parabolas cross 0.96 eV up, which is the classical barrier to capture without light. Any error in HSE06's gap passes into these energies. Stiff modes rule the phonons' mean energy, so the Huang–Rhys factor is a lower bound. This isn't the light of a transition within Ce's own d or f shells, which wasn't calculated. In our tests in GaN, this method's emission peaks were 0.15 to 0.9 eV too low.", "N₂ is taken as no richer than at 1000 K and 1 bar, and all else is at 0 K. With the Fermi level less than 1.13 eV above the valence-band top its energy is below zero, so it would form until it had pushed the Fermi level back.", "The remaining notes are on the crystal's structure and ground state.", "The crystal lies 49 meV per atom above another structure of this formula, one built by analogy with a form of Sr₃MoN₄, in space group C2/c."]}, "run_times": {"this_property": ["Our DFT code, r²SCAN single point (16 atoms, 36 k-points): 10 s on 4 vCPUs (AMD EPYC).", "Our DFT code, HSE06 single point with band energies (16 atoms, 36 k-points, bands at 1 k-point): 65 s on 16 vCPUs (AMD EPYC).", "Our DFT code, r²SCAN single point with band energies (16 atoms, 90 k-points, bands at 4 k-points): 20 s on 4 vCPUs (AMD EPYC).", "Our DFT code, r²SCAN DFPT Γ-point phonons, permittivity and Born charges with their ground state (16 atoms, 48 k-points, further k-points of its own for the field's response): 57 s on 16 vCPUs (AMD EPYC).", "pydefect, finite-size charge corrections, 10 runs: 2 to 3 s each on 4 vCPUs (AMD EPYC), summing to 25 s.", "Its runs, timed or not, include those on the perfect crystal, and any on an element, but not those behind its hull of competing phases."]}}